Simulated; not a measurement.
{"material": "amorphous Sn₇₅Ga₁₆In₉ oxide", "nominal_atomic_percent": {"Ga": 5.57, "In": 3.13, "O": 65.22, "Sn": 26.09}, "how_its_cells_were_made": "The learned potential PET-MAD-S 1.6 cooled 6 melts of about 100 atoms (starting temperature 3200 to 3600 K) at 71 to 80 K/ps, with its pressure corrected to DFT's, to 45% of their starting temperature, and then to 300 K in a few ps. VASP, in r²SCAN+rVV10 without spin, then relaxed each glass's atoms and volume at 0 K. Springs kept the hot anions from pairing. So fast a quench leaves more disorder than a real glass has, and the composition may really crystallise or unmix.", "cell": "Number 5 of 6. One cell's values scatter about the glass's.", "atoms_in_the_cell": {"Ga": 6, "In": 4, "O": 67, "Sn": 26}, "structure": {"method": "A learned potential's quench, last relaxed in r²SCAN+rVV10 by our DFT code.", "cubic_cell_side_angstrom": 10.9, "positions_angstrom": {"Ga": [[8.85, 2.32, 4.45], [4.37, 2.17, 6.32], [9.83, 1.23, 9.12], [5.15, 7.1, 3.47], [3.51, 7.57, 8.61], [2.99, 7.63, 5.21]], "In": [[2.52, 4.81, 6.56], [4.28, 1.91, 1.44], [0.74, 9.79, 8.81], [1.46, 2.83, 3.41]], "O": [[6.84, 7.31, 9.77], [2.54, 1.26, 7.27], [9.1, 2.33, 10.44], [8.45, 0.59, 4.94], [9.78, 7.63, 10.51], [1.33, 9.45, 0.03], [4.86, 8.56, 7.6], [3.44, 3.11, 2.92], [8.25, 0.82, 8.06], [7.58, 3.65, 8.07], [6.53, 6.09, 6.93], [7.08, 9.91, 3.39], [0.95, 4.88, 2.71], [8.6, 9.02, 1.56], [10.21, 2.56, 3.28], [9.06, 5.61, 8.74], [3.37, 6.05, 1.06], [9.64, 8.78, 5.45], [8.13, 8.61, 7.68], [2.34, 9.38, 5.67], [4.6, 2.71, 8.11], [5.25, 10.9, 1.24], [9.77, 2.78, 5.93], [1.96, 6.81, 9.49], [2.65, 8.45, 3.2], [1.5, 3.37, 5.53], [6.28, 1.85, 6.26], [4.44, 5.94, 9.41], [4.88, 8.14, 4.97], [4.28, 3.78, 5.5], [4.29, 8.41, 10.34], [10.67, 0.05, 7.18], [4.32, 0.42, 5.49], [1.05, 0.91, 4.64], [0.34, 5.45, 7.35], [9.22, 5.61, 5.83], [5.74, 3.47, 1.71], [0.42, 5.05, 10.68], [7.54, 3.58, 4.26], [1.01, 2.41, 1.24], [0.51, 7.19, 1.55], [5.83, 7.59, 1.87], [3.08, 6.74, 6.88], [8.93, 4.08, 1.43], [10.49, 0.18, 1.22], [1.18, 6.87, 4.84], [2.68, 9.38, 8.47], [6.81, 9.92, 6.13], [6.99, 9.99, 10.48], [3.54, 6.15, 3.95], [6.63, 4.94, 10.62], [6.26, 1.9, 10.25], [9.72, 10.19, 9.67], [7.43, 7.49, 4.66], [10.7, 2.67, 8.18], [5.65, 1.62, 3.48], [0.99, 1.01, 9.59], [10.85, 8.0, 7.9], [10.75, 9.28, 3.12], [7.96, 1.52, 1.77], [3.39, 0.72, 10.54], [2.47, 0.33, 2.37], [3.3, 3.24, 10.8], [6.03, 5.48, 3.71], [9.14, 6.5, 2.98], [2.28, 4.05, 8.54], [5.12, 0.14, 8.41]], "Sn": [[2.87, 2.19, 9.11], [6.5, 1.85, 8.27], [9.92, 2.11, 1.37], [6.99, 5.51, 8.75], [8.79, 10.32, 6.65], [0.64, 1.77, 6.43], [1.66, 10.08, 3.83], [10.59, 9.0, 1.05], [10.64, 7.08, 6.13], [2.1, 6.57, 2.66], [5.26, 6.77, 0.2], [7.2, 10.59, 1.52], [4.92, 10.26, 10.23], [10.33, 5.48, 1.56], [9.54, 4.13, 7.38], [6.33, 0.39, 4.8], [8.28, 8.72, 9.64], [3.72, 10.19, 7.01], [5.27, 3.61, 3.71], [7.28, 3.18, 0.48], [1.53, 0.51, 0.61], [6.36, 7.98, 6.41], [0.01, 6.42, 9.21], [7.92, 5.54, 4.31], [8.78, 8.62, 3.59], [2.64, 5.07, 10.32]]}}, "density": {"method": "The volume that VASP's r²SCAN+rVV10 gave after the learned potential's quench.", "known_error": "It was 4% from the measured density (root mean square) in 45 oxide glasses and dense films.", "g_per_cm3": 6.46}, "thermal_conductivity": {"method": "Calculated by the harmonic theory of Allen and Feldman, in r²SCAN+rVV10 without spin, by our plane-wave PAW DFT code. That relaxed the cell's atoms again at its volume, to 0.003 eV/Å, and found its force constants by perturbation theory, at 500 eV and Γ. They were interpolated to 4×4×4 wavevectors, with the long-ranged forces of the Born charges. A mode's diffusivity sums its couplings to the others by the heat flux, and we gave that sum's delta function a Gaussian's standard deviation of 1.1 meV, which is four spacings of the lower half of the modes. The modes have Bose–Einstein statistics, and the structure is frozen at every temperature. Anharmonicity, the long free paths of sound waves, any electrons' heat and a film's interfaces are left out.", "known_error": "It usually reads low, and it failed its check on films. For about 55 bulk oxide glasses at room temperature, it gave a median 0.8 of the measured value, and 0.65 to 1.1 for eight in ten. About a quarter of those were measured as diffusivities, which we multiplied by our own heat capacities. For 19 oxide and nitride films the median was 0.8 too, but that range was 0.5 to 1.6, and it predicted the changes between one laboratory's films no better than assuming none. In–Zn and In–Ga–Zn oxides read 0.45 to 0.75, and no oxide of Hf or Zr could be checked. Other temperatures are nearly unchecked, and the cold values can be much lower still, as Si₃N₄'s was at 100 K.", "at_300_k_w_per_m_k": 0.809, "along_x_y_and_z_at_300_k_w_per_m_k": [0.763, 0.839, 0.824], "by_temperature_w_per_m_k": {"100 K": 0.425, "150 K": 0.571, "200 K": 0.677, "250 K": 0.754, "300 K": 0.809, "400 K": 0.877, "500 K": 0.916, "600 K": 0.938}}, "dielectric_response": {"method": "Perturbation theory in r²SCAN+rVV10 by our DFT code, on a shifted 2×2×2 mesh, with the ions' part from the harmonic modes at Γ. One soft mode can dominate that part in a cell.", "known_error": "These weren't themselves checked against measurements. In 356 oxide cells both constants were a median 2% above those of a method in VASP, whose static constant erred by about 25% against measured oxides. That one was 1.6 to 1.8 times too high for five of nine films with much La or Zr, and only 0.4 to 0.6 of the four highest measured constants, those of Nb₂O₅, SrTa₂O₆, LaLuO₃ and a bismuth borate.", "electronic_dielectric_constant": 4.23, "static_dielectric_constant": 13.9, "mean_born_charges_e": {"Ga": 3.11, "In": 3.5, "O": -2.07, "Sn": 4.09}}, "run_times": ["r²SCAN+rVV10 relaxation, perturbation theory with a field and Allen–Feldman sums in our DFT code (103 atoms): 647 s on 16 vCPUs (AMD EPYC)."]}